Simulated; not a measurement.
{"formula": "La4RhPTe2", "space_group": "P2/m", "property": "electric field gradients and quadrupole couplings", "method": {"name": "r²SCAN+rVV10", "program": "dft", "known_error": "In our tests on 74 crystals, 83 quadrupole couplings of various elements lay typically 10% from the measured ones, and within 25% four times in five, though small ones can be far off."}, "notes": ["The gradients are for atoms at rest. Vzz is the tensor's principal value of largest size. A coupling is the size of eQVzz/h, for the isotope's tabulated quadrupole moment Q (Stone, IAEA, INDC(NDS)-0833, 2021). A site's number counts its element's sites in the structure's order.", "Spin–orbit coupling is left out, which can move the gradients at and beside Te. In our tests it moved some heavy elements' by next to nothing, and Bi's in Bi₂Se₃ by over half."], "caution": "Some of these results are doubtful; see the notes after them.", "values": {"sites": {"La1": {"Vzz_1e21_V_per_m2": 7.45, "asymmetry": 0.03, "Vzz_axis": "towards a neighbouring Rh", "isotope": "139La", "quadrupole_coupling_size_MHz": 37.1, "highest_NQR_line_MHz": 7.95}, "La2": {"Vzz_1e21_V_per_m2": 3.63, "asymmetry": 0.64, "Vzz_axis": "along b", "isotope": "139La", "quadrupole_coupling_size_MHz": 18.1, "highest_NQR_line_MHz": 3.71}, "Rh": {"Vzz_1e21_V_per_m2": 12.7, "asymmetry": 0.05}, "P": {"Vzz_1e21_V_per_m2": -1.57, "asymmetry": 0.41}, "Te1": {"Vzz_1e21_V_per_m2": 3.44, "asymmetry": 0.99}, "Te2": {"Vzz_1e21_V_per_m2": 3.57, "asymmetry": 0.9}}}, "structure": {"cell": {"a": 7.534, "b": 4.334, "c": 7.827, "beta": 107.56}, "sites": [["La", "2m", 0.2501, 0, 0.7902], ["La", "2n", 0.2399, 0.5, 0.2171], ["Rh", "1a", 0, 0, 0], ["P", "1e", 0.5, 0.5, 0], ["Te", "1f", 0, 0.5, 0.5], ["Te", "1g", 0.5, 0, 0.5]], "relaxed_in": "r²SCAN+rVV10", "starting_structure": "a calculated one from the Alexandria database"}, "ground_state": {"method": "r²SCAN+rVV10", "program": "dft", "energy_above_hull_meV_per_atom": 64, "magnetic_order": "none"}, "notes_on_the_results": {"notes": ["At Rh, P, Te1 and Te2, a coarser mesh of k-points may change the gradient by up to a quarter, or by 0.04 × 10²¹ V/m² where it is small.", "Where the asymmetry is near 1, Vzz's sign and axis say little."]}, "run_times": {"this_property": ["r²SCAN+rVV10 single point with electric field gradients, 2 runs (8 atoms): 21 s (784 k-points) and 39 s (1,620 k-points) on 16 vCPUs (AMD EPYC)."]}}